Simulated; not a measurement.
{"formula": "Ba2GaSbAs", "space_group": "P2_1/m", "property": "plasma frequency and Fermi velocity", "method": {"name": "r²SCAN+rVV10", "program": "The DFT code and BoltzTraP2 26.3.1", "known_error": "In our tests on 28 metals, its plasma frequencies missed the measured ones by 13% in the median and were mostly too high, most of all in the magnets Fe and FeSn, at 1.7 and 2.6 times the measured."}, "notes": ["BoltzTraP2 interpolated the bands from 448 irreducible k-points. The sums over the Fermi surface are at 300 K, without spin–orbit coupling. The plasma frequency is Drude's, unscreened. All electrons are taken to have one mean free path λ, which isn't calculated. Correlations that make electrons heavier are left out."], "values": {"plasma_frequency_eV": 2.29, "rms_fermi_velocity_1e5_m_per_s": 4.23, "resistivity_times_mean_free_path_1e-16_ohm_m2": 41.4, "lowest_plasma_frequency_eV": 0.69, "highest_plasma_frequency_eV": 3.67, "resistivity_times_mean_free_path_along_best_axis_1e-16_ohm_m2": 16.5, "resistivity_times_mean_free_path_along_worst_axis_1e-16_ohm_m2": 412}, "structure": {"cell": {"a": 7.658, "b": 4.573, "c": 10.308, "beta": 107.31}, "sites": [["Ba", "2e", 0.2092, 0.25, 0.4003], ["Ba", "2e", 0.2511, 0.25, 0.9767], ["Ga", "2e", 0.5164, 0.25, 0.7176], ["Sb", "2e", 0.6826, 0.25, 0.2948], ["As", "2e", 0.8342, 0.25, 0.8317]], "relaxed_in": "r²SCAN+rVV10", "starting_structure": "a calculated one from the Alexandria database"}, "ground_state": {"method": "r²SCAN+rVV10", "program": "dft", "energy_above_hull_meV_per_atom": 87, "magnetic_order": "none"}, "notes_on_the_results": {"notes": ["The plasma frequency is 3.67 eV along b, 1.36 at 21° from [101] and 0.69 at 3° from [10−1], with a root mean square of 2.29. On their own k-mesh, these sums have 0.39 states per eV and atom at the Fermi level.", "The resistivity times λ is 16.5 × 10⁻¹⁶ Ω m² along b, 104 at 21° from [101] and 412 at 4° from [10−1], with a harmonic mean of 41.4."]}, "run_times": {"this_property": ["r²SCAN+rVV10 single point with band energies, 5 runs (10 atoms, 140 k-points): from 14 s (bands at 74 k-points) to 28 s (bands at 448 k-points) on 16 vCPUs (AMD EPYC), summing to 1.8 min.", "BoltzTraP2, band interpolation and Boltzmann transport, 3 runs (10 atoms, 3 bands): from 2 s (448 irreducible k-points) to 3 s (180 irreducible k-points) on 4 vCPUs (AMD EPYC), summing to 8 s.", "Together these used 29 vCPU-minutes."]}}